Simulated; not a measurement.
{"formula": "AgGaSe2", "space_group": "I-42d", "property": "the electronic and static permittivities, Born charges and optical vibrations at Γ", "method": {"name": "the dielectric response, starting from the crystal as relaxed in HSEsol", "program": "our DFT code", "run_in": "HSEsol", "as_run": ["Our DFT code calculated the response to a field and the vibrations at Γ by perturbation theory in HSEsol, for the relaxed crystal. The force constants come from a coarser k-mesh than usual, and are corrected by the change that r²SCAN shows between the two."], "by_quantity": ["birefringence: HSEsol, of the electrons alone, at long wavelengths; in size", "refractive index: HSEsol, of the electrons alone, at long wavelengths"], "in_general": "Perturbation theory gives the electronic permittivity and, except in most magnets, the Born charges. Where it can't take the ground state's functional, another stands in. Harmonic vibrations give the ions' part. Against measurements, r²SCAN's electronic permittivity was typically 5% off (HSE06's 2%), at worst 31% high or 66% low, and the top frequency 3%. Across 120 crystals, r²SCAN's static permittivity was typically 4% off below 20, and 21% above. Our DFT code gives the electrons' response and force constants. A repeat uses VASP. Our own scripts take slopes where runs give only forces or Berry phases, impose symmetry and sum rules, find the modes, and apply Gonze and Lee's formulas."}, "notes": ["Our DFT code calculated the response to a field and the vibrations at Γ by perturbation theory in HSEsol, for the relaxed crystal. The force constants come from a coarser k-mesh than usual, and are corrected by the change that r²SCAN shows between the two."], "values": {"electronic_permittivity": 7.14, "static_permittivity": 9.6, "refractive_index": 2.673, "birefringence": 0.026, "lowest_optical_vibration_at_Γ_in_cm⁻¹": 30, "highest_vibration_at_Γ_without_the_longitudinal_shift_in_cm⁻¹": 251, "highest_vibration_at_Γ_with_the_longitudinal_shift_in_cm⁻¹": 275}, "structure": {"cell": {"a": 5.941, "c": 10.95}, "sites": [["Ag", "4a", 0, 0, 0], ["Ga", "4b", 0, 0, 0.5], ["Se", "8d", 0.2807, 0.25, 0.125]], "relaxed_in": "HSEsol", "starting_structure": "a measured one from the Crystallography Open Database"}, "notes_on_the_results": {"notes": ["Electronic permittivity ε∞, with the ions held: 7.19 in the plane of a and b and 7.05 along c, with a mean of 7.14. Well below the gap and above the vibrations, the mean gives a refractive index of 2.673, and the birefringence is 0.026, with the lower index for a field along c.", "Born charges in e, as means over directions: Ag +1.11, Ga +2.71, Se −1.91 (principal values −2.70, −1.70 and −1.32).", "Static permittivity, with the ions free and the cell held: 9.51 in the plane of a and b and 9.68 along c, with a mean of 9.57. Of the 2.43 that the ions add to the mean, 0.92 comes from the vibration at 248 cm⁻¹ (kinetic energy 64% Ga and 36% Se), 0.45 from that at 250 cm⁻¹ (59% Se and 41% Ga) and 0.42 from that at 155 cm⁻¹ (72% Se and 20% Ag). The lowest vibration that adds 0.1 or more is at 135 cm⁻¹ (39% Ag, 33% Se and 28% Ga), and adds 0.25. The polar vibrations' mean frequency, weighted by what each adds and taken over inverse squares, is 194 cm⁻¹. That leaves out those under 135 cm⁻¹, which together add only 0.09.", "Optical vibrations at Γ, without the longitudinal shift, in cm⁻¹: 30* (×2), 60*, 60, 85* (×2), 135* (×2), 155*, 159, 159, 163* (×2), 180, 212, 244, 248* (×2), 250*, 251* (×2). Those marked * are infrared-active. The lowest one's kinetic energy is 65% Ag and 31% Se, and the highest one's 55% Se and 45% Ga. With the field that a long polar wave brings, the highest frequency in any direction is 275 cm⁻¹."]}, "run_times": {"this_calculation": ["Our DFT code, HSEsol DFPT Γ-point phonons with their ground state (8 atoms, 32 k-points): 12 min on 16 vCPUs (AMD EPYC).", "Our DFT code, r²SCAN DFPT Γ-point phonons with their ground state (8 atoms, 32 k-points): 6.0 min on 4 vCPUs (AMD EPYC).", "Our DFT code, r²SCAN DFPT Γ-point phonons with their ground state (8 atoms, 147 k-points): 4.3 min on 16 vCPUs (Intel Xeon).", "Our DFT code, HSEsol single point (8 atoms, 75 k-points): 63 s on 16 vCPUs (Intel Xeon).", "Our DFT code, HSEsol DFPT permittivity and Born charges with their ground state, 2 runs (8 atoms): 8.8 min (75 k-points) and 20 min (6×6×6 k-mesh, 12×12×12 k-mesh for the field's response in a reduced basis, 2×2×2 k-mesh for the exact exchange in that response) on 32 vCPUs (AMD EPYC).", "Our DFT code, r²SCAN DFPT permittivity and Born charges with their ground state (8 atoms, 75 k-points): 3.0 min on 4 vCPUs (AMD EPYC).", "Our DFT code, r²SCAN DFPT permittivity and Born charges with their ground state, 2 runs (8 atoms): 2.9 min (147 k-points, 256-point k-mesh for the field's response in a reduced basis) and 25 min (432 k-points, 1,008-point k-mesh for the field's response in a reduced basis) on 16 vCPUs (Intel Xeon).", "Together these used 28 vCPU-hours."]}}